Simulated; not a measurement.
{"fragment": "C2H4", "formula": "C2H4", "face": "Ni₂Al₃(10-11)", "about": "Part of a network of reactions for the thermal atomic layer deposition of Ni2Al3 on itself. The slab was cut from the crystal at rev-vdW-DF2's lattice (a = 4.023, c = 4.895 Å), and is 8.5 Å thick, with its lowest 56% of atoms held and Al outermost. In rev-vdW-DF2 it had the lowest surface energy of 27 endings of 9 low-index faces that aren't polar, each in its smallest cell, at chemical potentials midway between those of the film's equilibria with its two neighbouring solids. In rev-vdW-DF2's tests of this slab with Cl, CO and an adatom, a finer k-mesh than the energies' moved an energy of adsorption by up to 0.01 eV (0.9%), a wider cell (where the site was the same) by 0.01 eV (0.9%), and more held layers by 0.04 eV (2.9%), where the percentages are of those energies' mean size.", "method": "Plane-wave PAW DFT. rev-vdW-DF2 made the structures and vibrations, from starts that learned potentials proposed, and r²SCAN+rVV10, optB88-vdW and RPBE are single points on those structures. optB88-vdW is close kin to rev-vdW-DF2, so their agreement shows little, and RPBE has no dispersion, so it binds large fragments too weakly. A star marks what is adsorbed. Each fragment is alone in its cell on a clean face, where a film that grows is crowded and rough. Energies are electronic, with no zero-point energy unless they say so. The slab is Al60Ni30, with its lowest 50 atoms held, in a cell of 1.21 nm² by 25 Å, with a dipole correction. Its k-mesh is 2×2 shifted for structures and 3×3 for energies, which are extrapolated from a Gaussian smearing of 0.2 eV. Each energy had a search for lower electronic states. rev-vdW-DF2's also tested for a magnet, and the other methods have spin only where it found one. Free molecules and solids were relaxed in rev-vdW-DF2 too, in cells and meshes of their own, and each method has one cutoff for them and the slab. Atoms count as bonded within 1.22 times the sum of their covalent radii plus 0.1 Å, and hollows of different stacking aren't told apart. Wavenumbers are with the slab held still, so by the reduced mass the stretch of a bond to one of its atoms is too low, by up to about half where that atom is much the lighter.", "search": "The learned potential PET-MAD relaxed 40 starts, which were made by docking it at random sites. It then tried 16 changes to the lowest. Another learned potential relaxed 96 more starts. DFT relaxed 3 of the proposed structures.", "known_errors": ["Against 9 binding energies of H, O and small molecules on Ru, Rh and Ir, derived from measurements, the mean absolute error was 0.33 eV (29% of the mean size) in rev-vdW-DF2, 0.49 (43%) in r²SCAN+rVV10, 0.33 (29%) in optB88-vdW and 0.29 (25%) in RPBE. In rev-vdW-DF2, all of them were too strong. RPBE's error is mostly that of NH₃ and two alkanes, which it binds too weakly or not at all. In rev-vdW-DF2, 7 differences between them of over 0.2 eV (0.61 on average) were 25% off, and 100% had the right sign. So rev-vdW-DF2 missed our pass mark (0.2 eV and 25%, with differences under 50% off and 85% right in sign). Trends between faces are barely tested. No measured case had a halogen, a precursor or a large ligand, or was on Mo or a compound.", "A random 75 early fragments were searched again, about three times as hard and from another seed. In rev-vdW-DF2 that found a state over 0.1 eV lower (3% of a mean formation energy) in 6 of them, by at most 0.8 eV. The larger ones among them had had about 50 to 65 starts on PET-MAD, where later ones have 112."], "adsorption_energy_eV": {"reaction": "C2H4(g) → C2H4*", "rev-vdW-DF2": -1.66, "r²SCAN+rVV10": -1.77, "optB88-vdW": -1.71, "RPBE": -1.17, "range": "0.60 eV, 38% of their mean size (0.11 eV without RPBE)", "signs": "agree"}, "formation_energy_eV": {"reaction": "2 CH4(g) → C2H4* + 2 H2(g)", "rev-vdW-DF2": 0.7, "r²SCAN+rVV10": 0.85, "optB88-vdW": 0.61, "RPBE": 1.26, "range": "0.65 eV, 76% of their mean size (0.24 eV without RPBE)", "signs": "agree"}, "desorption": {"about": "Whole, by detailed balance with an ideal gas, assuming that every collision sticks with no barrier, on 15 sites a nm². It may react sooner. The adsorbate's atoms vibrate harmonically on a rigid slab, with imaginary modes and those under 50 cm⁻¹ raised to that, which understates the entropy of what is loosely bound.", "°C": [200, 300, 400], "rev-vdW-DF2_zero_point_change_on_adsorbing_eV": 0.02, "free_energy_of_adsorption_at_10_Pa_eV": {"rev-vdW-DF2": [-0.45, -0.2, 0.04], "r²SCAN+rVV10": [-0.56, -0.31, -0.07], "optB88-vdW": [-0.5, -0.25, 0.0], "RPBE": [0.04, 0.29, 0.53]}, "log10_rate_constant_per_s": {"rev-vdW-DF2": [-0.6, 2.4, 4.4], "r²SCAN+rVV10": [-1.8, 1.4, 3.6], "optB88-vdW": [-1.1, 1.9, 4.1], "RPBE": [4.6, 6.7, 8.1], "range": [6.4, 5.3, 4.5], "range_without_RPBE": [1.2, 1.0, 0.8]}}, "in_rev-vdW-DF2": {"bonded": "C to 1 Al (×2)", "bonds_to_the_slab_Å": {"C1–Al(s)": [2.03], "C4–Al(s)": [2.03]}, "own_bonds_Å": {"C1–H2": 1.1, "C1–H3": 1.11, "C1–C4": 1.54, "C4–H5": 1.1, "C4–H6": 1.11}, "bader_charge_e": -1.34, "bader_charges_e": {"C1": -0.62, "H2": -0.01, "H3": -0.04, "C4": -0.62, "H5": -0.01, "H6": -0.04}, "work_function_eV": {"clean": 3.87, "with_it": 4.05}, "largest_move_of_a_slab_atom_Å": 0.45, "wavenumbers_cm-1": "108 132 200 427 483 566 596 923 933 977 1084 1176 1367 1373 2891 2895 2942 2954", "poses_and_their_eV_above_it_on_the_structures_mesh": [["C to 1 Al (×2)", 0.0], ["C to 1 Al (×2)", 0.39], ["C to 1 Al (×2)", 0.75]], "structure_Å": "C1 0.00 0.00 2.17; H2 0.44 0.72 2.88; H3 0.39 -1.00 2.44; C4 -1.54 0.00 2.19; H5 -1.96 -0.71 2.93; H6 -1.92 1.00 2.46; Al(s) 0.62 0.32 0.26; Al(s) -2.19 -0.37 0.30"}, "run_times": ["a search for a fragment's poses with the learned potential PET-MAD (96 atoms): 154 s on 16 vCPUs (Intel Xeon).", "relaxations with a learned potential, and not DFT (96 atoms): 16 s on one shared H100.", "rev-vdW-DF2 relaxation of a slab, 4 runs (90 to 96 atoms): 31 to 165 s each on 16 vCPUs (AMD EPYC, Intel Xeon).", "rev-vdW-DF2 single point on a slab, with a search for lower electronic states, 3 runs (90 to 96 atoms): 43 to 650 s each on 16 vCPUs (Intel Xeon).", "r²SCAN+rVV10 single point on a slab, with a search for lower electronic states, 2 runs (90 to 96 atoms): 127 to 135 s each on 16 vCPUs (AMD EPYC).", "optB88-vdW single point on a slab, with a search for lower electronic states, 2 runs (90 to 96 atoms): 32 to 103 s each on 16 vCPUs (AMD EPYC, Intel Xeon).", "RPBE single point on a slab, with a search for lower electronic states, 2 runs (90 to 96 atoms): 42 to 93 s each on 16 vCPUs (AMD EPYC, Intel Xeon).", "rev-vdW-DF2 force constants of an adsorbate by finite differences in the DFT code (96 atoms): 615 s on 16 vCPUs (Intel Xeon)."]}